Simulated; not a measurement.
{"series": "The ions of HfCp₄₋ₙHₙ, in the gas", "what_changes": "the number of Cp ligands that H replaces, n", "about": "These values are gathered from the members' own records, and the series may have further members that aren't given here. A pair of members is compared in the methods that have both. The methods disagree on it if two put it in opposite orders, each by more than any stated margin, and it's otherwise too close to tell if one is within that margin. Signs are counted likewise. A percentage is null where the mean size is within the margin. Agreement between methods doesn't show that they're right.", "quantities": [{"quantity": "the vertical ionisation energy, in eV", "methods_and_checks": ["Single points in PySCF, in a triple-zeta basis with diffuse functions (quadruple zeta for CCSD(T)), on ωB97X-D3(BJ) structures, with a shared spin–orbit shift and, unless the value is vertical, zero-point energy. A member may never have been made. The check that follows covers only the members that are marked as within it. On 24 measured vertical ionisation energies of transition metals' compounds (d⁰ and d¹⁰ halides and oxides, metallocenes and two carbonyls), ωB97M-V is off by a mean of 0.22 eV (2.3%), which passes the limit of 5% that was set beforehand, as do its trends."], "members": [{"member": "HfCp2H2", "note": "In B2GP-PLYP-D3(BJ), HfCp2H2⁺ at the neutral's structure slid away from the electronic state that it started in.", "ωB97M-V": 8.96, "PBE0-D3(BJ)": 8.65, "r²SCAN-D4": 8.52, "B2GP-PLYP-D3(BJ)": 9.02}, {"member": "HfCpH3", "ωB97M-V": 9.76, "PBE0-D3(BJ)": 9.5, "r²SCAN-D4": 9.31, "B2GP-PLYP-D3(BJ)": 9.78, "CCSD(T)": 9.81}, {"member": "HfH4", "ωB97M-V": 11.0, "PBE0-D3(BJ)": 10.69, "r²SCAN-D4": 10.56, "B2GP-PLYP-D3(BJ)": 11.01, "CCSD(T)": 11.13}], "agreement": {"margin": 0.05, "all methods": {"on_each_member's_sign": {"agree": 3, "disagree": 0}, "on_each_pair's_order": {"agree": 3, "disagree": 0}}, "PBE0-D3(BJ) against ωB97M-V": {"on_each_member's_sign": {"agree": 3, "disagree": 0}, "on_each_pair's_order": {"agree": 3, "disagree": 0}, "mean_difference": -0.293, "mean_absolute_difference_as_percent_of_the_mean_size": 3.0, "mean_absolute_difference_in_changes_between_members_as_percent_of_their_mean_size": 2.5}, "r²SCAN-D4 against ωB97M-V": {"on_each_member's_sign": {"agree": 3, "disagree": 0}, "on_each_pair's_order": {"agree": 3, "disagree": 0}, "mean_difference": -0.443, "mean_absolute_difference_as_percent_of_the_mean_size": 4.5, "mean_absolute_difference_in_changes_between_members_as_percent_of_their_mean_size": 0.5}, "B2GP-PLYP-D3(BJ) against ωB97M-V": {"on_each_member's_sign": {"agree": 3, "disagree": 0}, "on_each_pair's_order": {"agree": 3, "disagree": 0}, "mean_difference": 0.03, "mean_absolute_difference_as_percent_of_the_mean_size": 0.3, "mean_absolute_difference_in_changes_between_members_as_percent_of_their_mean_size": 2.5}, "CCSD(T) against ωB97M-V": {"on_each_member's_sign": {"agree": 2, "disagree": 0}, "on_each_pair's_order": {"agree": 1, "disagree": 0}, "mean_difference": 0.09, "mean_absolute_difference_as_percent_of_the_mean_size": 0.9, "mean_absolute_difference_in_changes_between_members_as_percent_of_their_mean_size": 6.5}}}, {"quantity": "the adiabatic ionisation energy, in eV", "methods_and_checks": ["Single points in PySCF, in a triple-zeta basis with diffuse functions (quadruple zeta for CCSD(T)), on ωB97X-D3(BJ) structures, with a shared spin–orbit shift and, unless the value is vertical, zero-point energy. A member may never have been made. Each ion has the lowest form that any start reached. Other isomers weren't searched for, and may lie lower. The check that follows covers only the members that are marked as within it. On 23 measured adiabatic ionisation energies of transition metals' compounds (small oxides, carbonyls, Cp compounds and three monofluorides), ωB97M-V is off by a mean of 0.22 eV (2.9%), which passes the limit of 5% that was set beforehand, as do its trends."], "members": [{"member": "HfCp2H2", "note": "HfCp2H2⁺ has 1 new H–H contact at a bonding distance (0.82 Å). So this value isn't comparable with an intact ion's.", "ωB97M-V": 6.88, "PBE0-D3(BJ)": 6.72, "r²SCAN-D4": 6.79, "B2GP-PLYP-D3(BJ)": 6.84}, {"member": "HfCpH3", "note": "HfCpH3⁺ has 1 new H–H contact at a bonding distance (0.81 Å). So this value isn't comparable with an intact ion's.", "ωB97M-V": 7.98, "PBE0-D3(BJ)": 7.79, "r²SCAN-D4": 7.83, "B2GP-PLYP-D3(BJ)": 7.95, "CCSD(T)": 8.01}, {"member": "HfH4", "note": "HfH4⁺ has 1 new H–H contact at a bonding distance (0.77 Å). So this value isn't comparable with an intact ion's.", "ωB97M-V": 8.96, "PBE0-D3(BJ)": 8.85, "r²SCAN-D4": 8.86, "B2GP-PLYP-D3(BJ)": 8.86, "CCSD(T)": 8.93}], "agreement": {"margin": 0.05, "all methods": {"on_each_member's_sign": {"agree": 3, "disagree": 0}, "on_each_pair's_order": {"agree": 3, "disagree": 0}}, "PBE0-D3(BJ) against ωB97M-V": {"on_each_member's_sign": {"agree": 3, "disagree": 0}, "on_each_pair's_order": {"agree": 3, "disagree": 0}, "mean_difference": -0.153, "mean_absolute_difference_as_percent_of_the_mean_size": 1.9, "mean_absolute_difference_in_changes_between_members_as_percent_of_their_mean_size": 3.8}, "r²SCAN-D4 against ωB97M-V": {"on_each_member's_sign": {"agree": 3, "disagree": 0}, "on_each_pair's_order": {"agree": 3, "disagree": 0}, "mean_difference": -0.113, "mean_absolute_difference_as_percent_of_the_mean_size": 1.4, "mean_absolute_difference_in_changes_between_members_as_percent_of_their_mean_size": 2.9}, "B2GP-PLYP-D3(BJ) against ωB97M-V": {"on_each_member's_sign": {"agree": 3, "disagree": 0}, "on_each_pair's_order": {"agree": 3, "disagree": 0}, "mean_difference": -0.0567, "mean_absolute_difference_as_percent_of_the_mean_size": 0.7, "mean_absolute_difference_in_changes_between_members_as_percent_of_their_mean_size": 3.4}, "CCSD(T) against ωB97M-V": {"on_each_member's_sign": {"agree": 2, "disagree": 0}, "on_each_pair's_order": {"agree": 1, "disagree": 0}, "mean_difference": 0.0, "mean_absolute_difference_as_percent_of_the_mean_size": 0.4, "mean_absolute_difference_in_changes_between_members_as_percent_of_their_mean_size": 6.1}}}, {"quantity": "the adiabatic electron affinity, in eV", "methods_and_checks": ["Single points in PySCF, in a triple-zeta basis with diffuse functions (quadruple zeta for CCSD(T)), on ωB97X-D3(BJ) structures, with a shared spin–orbit shift and, unless the value is vertical, zero-point energy. A member may never have been made. Each ion has the lowest form that any start reached. Other isomers weren't searched for, and may lie lower. The check that follows covers only the members that are marked as within it. On 36 measured adiabatic electron affinities of transition metals' compounds (mostly oxides and carbonyls, with only two halides), ωB97M-V is off by a mean of 0.20 eV (9.8%), which passes the limit of 12% that was set beforehand, as do its trends."], "members": [{"member": "HfCp2H2", "ωB97M-V": 0.2, "PBE0-D3(BJ)": 0.29, "r²SCAN-D4": 0.36, "B2GP-PLYP-D3(BJ)": 0.2}, {"member": "HfCpH3", "ωB97M-V": 0.34, "PBE0-D3(BJ)": 0.4, "r²SCAN-D4": 0.46, "B2GP-PLYP-D3(BJ)": 0.29, "CCSD(T)": 0.36}, {"member": "HfH4", "note": "It's within the check.", "ωB97M-V": 0.5, "PBE0-D3(BJ)": 0.51, "r²SCAN-D4": 0.58, "B2GP-PLYP-D3(BJ)": 0.39, "CCSD(T)": 0.47}], "agreement": {"margin": 0.05, "all methods": {"on_each_member's_sign": {"agree": 3, "disagree": 0}, "on_each_pair's_order": {"agree": 3, "disagree": 0}}, "PBE0-D3(BJ) against ωB97M-V": {"on_each_member's_sign": {"agree": 3, "disagree": 0}, "on_each_pair's_order": {"agree": 3, "disagree": 0}, "mean_difference": 0.0533, "mean_absolute_difference_as_percent_of_the_mean_size": 15.4, "mean_absolute_difference_in_changes_between_members_as_percent_of_their_mean_size": 26.7}, "r²SCAN-D4 against ωB97M-V": {"on_each_member's_sign": {"agree": 3, "disagree": 0}, "on_each_pair's_order": {"agree": 3, "disagree": 0}, "mean_difference": 0.12, "mean_absolute_difference_as_percent_of_the_mean_size": 34.6, "mean_absolute_difference_in_changes_between_members_as_percent_of_their_mean_size": 26.7}, "B2GP-PLYP-D3(BJ) against ωB97M-V": {"on_each_member's_sign": {"agree": 3, "disagree": 0}, "on_each_pair's_order": {"agree": 3, "disagree": 0}, "mean_difference": -0.0533, "mean_absolute_difference_as_percent_of_the_mean_size": 15.4, "mean_absolute_difference_in_changes_between_members_as_percent_of_their_mean_size": 36.7}, "CCSD(T) against ωB97M-V": {"on_each_member's_sign": {"agree": 2, "disagree": 0}, "on_each_pair's_order": {"agree": 1, "disagree": 0}, "mean_difference": -0.005, "mean_absolute_difference_as_percent_of_the_mean_size": 6.0, "mean_absolute_difference_in_changes_between_members_as_percent_of_their_mean_size": 31.2}}}, {"quantity": "the peak of the total cross section for ionisation by electrons, in Å²", "methods_and_checks": ["The binary-encounter-Bethe (BEB) model, on PySCF's Hartree–Fock orbitals with its threshold moved to DFT's ionisation energy, or on G₀W₀'s levels from ωB97X-D3(BJ). Both have core potentials beyond Ne. On 1 measured peak cross section of a transition metal's compound, BEB on Hartree–Fock's levels is off by 0.30 Å² (2.0%), but that is too few to judge."], "members": [{"member": "HfCp2H2", "BEB on Hartree–Fock's levels": 26.3, "BEB on G₀W₀'s levels": 29.8}, {"member": "HfCpH3", "BEB on Hartree–Fock's levels": 15.9, "BEB on G₀W₀'s levels": 17.8}, {"member": "HfH4", "BEB on Hartree–Fock's levels": 6.94, "BEB on G₀W₀'s levels": 6.92}], "agreement": {"BEB on G₀W₀'s levels against BEB on Hartree–Fock's levels": {"on_each_member's_sign": {"agree": 3, "disagree": 0}, "on_each_pair's_order": {"agree": 3, "disagree": 0}, "mean_difference": 1.79, "mean_absolute_difference_as_percent_of_the_mean_size": 11.0, "mean_absolute_difference_in_changes_between_members_as_percent_of_their_mean_size": 18.2}}}, {"quantity": "the mean static electronic polarisability, in Å³", "methods_and_checks": ["ωB97M-V without its VV10 term, in PySCF, with all electrons in x2c-TZVPPall and diffuse functions. The polarisability is the electronic part alone, from the dipole in small static fields. The check that follows covers only the members that are marked as within it. On 16 measured polarisabilities (of hydrides, halides, three metallocenes and OsO4), ωB97M-V is off by a mean of 0.31 Å³ (3.6%), which passes the limit of 6% that was set beforehand, as do its trends."], "members": [{"member": "HfCp2H2", "ωB97M-V": 21.1}, {"member": "HfCpH3", "ωB97M-V": 14.3}, {"member": "HfH4", "ωB97M-V": 7.09}]}]}